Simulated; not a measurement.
{"material": "amorphous Ti₀.₉Ta₀.₁O₂.₀₅ on 3C-SiC", "family": "amorphous insulators on silicon, germanium and other cubic channels", "design": {"channel": "3C-SiC", "host": "Ti", "guest": "Ta", "share": 0.1, "nitrogen": 0}, "what": "one periodic stack of amorphous Ti₀.₉Ta₀.₁O₂.₀₅ and 3C-SiC(001), with two interfaces", "formula": "Ta2Ti22C60O69Si70", "method": "A stack is periodic, with two abrupt interfaces on 3C-SiC(001), and has no native oxide, interlayer, hydrogen or fixed charge. Both of the channel's faces end in Si. The insulator has just enough extra anions to take the electrons of the faces' cut bonds. The insulator was melted and quenched between the faces by the learned potential PET-MAD, with every mass set to 25 u, under restraints that keep the channel whole, its back bonds free of anions, the anions apart and the film unpolarised. Then r²SCAN relaxed it for up to about eight steps at one k-point, with the channel's inner planes held, and lined up the two sides by the potentials at their atoms. The insulator's edges are medians over 6 cells of the glass alone, which PET-MAD quenched and r²SCAN relaxed. They are from PBE0 with 1/ε∞ of exact exchange, in one snapshot of PET-MAD's zero-point and 300 K vibrations. The channel's edges are HSE06's at r²SCAN's lattice, with the valence edge raised as spin–orbit coupling raises r²SCAN's. The code is our DFT code, but for the channel's lattice and spin–orbit shift and the glass's ε∞, which are VASP's.", "check_against_measurements": {"summary": "This method failed its check, against internal photoemission from one group on 12 channels and photoemission from seven groups on silicon. Between channels, a change in the insulator's conduction edge over the channel's valence edge was 0.68 eV off (root mean square), where 0.5 was allowed and predicting no change gives 0.70. A change of insulator was 0.69 eV off for electrons, against 0.64, and 0.87 for holes, against 0.92. Without silica, both were about twice as far off as predicting no change. Against internal photoemission, the conduction edges of insulators other than silica lay 0.5 eV too low on silicon, on average, and 0.5 eV too high on germanium. Barriers for holes were 0.7 eV too high on average, and Al₂O₃'s and HfO₂'s on silicon 0.9 to 2.3 eV too high. Nine of the alloy channels weren't compared, SiGe among them. The channel's gap, which the barrier for electrons subtracts, is unchecked, as are the density, the permittivity and the bonds.", "properties": {}}, "caveats": ["The potential feels no long-range field, and it sets where the ions near the interface end up, and so the interface's dipole. Melting eight pairs again in r²SCAN moved their mean barriers by up to 0.7 eV, and the standard errors leave that out.", "A stack has a gap if r²SCAN gives it over 0.3 eV at its one k-point. The others are averaged in, and the mean is unsound if they are the majority.", "By our own rule, a cell is partly crystallised if its cations' strongest Bragg peak is over half a perfect crystal's. Glassy ones have 0.15 to 0.4 of it, and some lie between.", "The hybrid's gaps of these glasses can miss those of real films by about 2 eV either way. Silica's is 9.9 eV against a measured 8.9 (Afanas'ev and Stesmans, 2000)."], "this_stack": {"electron_barrier_ev": 0.95, "hole_barrier_ev": 1.481, "r2scan_gap_at_one_k_point_ev": 2.33}, "mean_of_all_stacks": {"electron_barrier_ev": 0.853, "hole_barrier_ev": 1.579, "percent_with_a_gap": 100.0}, "partly_crystallised": false, "strongest_bragg_peak_of_the_cations": 0.389, "mean_atom_of_the_channel_faces": {"bonds_to_insulator_anions": 2.0, "bonds_to_insulator_cations": 0.0, "bonds_along_the_face": 0.0, "share_with_under_four_bonds": 0.0}, "largest_force_left_ev_angstrom": 0.096, "quench_ps": 13.8, "structure_from_learned_potential": {"lattice_angstrom": [[8.708, 4.354, 0.0], [-4.354, 8.708, 0.0], [0.0, 0.0, 29.37]], "sites_fractional": [["Si", 0.014, 0.0046, 0.4408], ["Si", 0.3007, 0.1005, 0.4438], ["Si", 0.159, 0.3993, 0.454], ["Si", 0.5213, 0.5058, 0.4452], ["Si", 0.3731, 0.7809, 0.4473], ["Si", 0.7287, 0.9202, 0.4466], ["Si", 0.594, 0.1966, 0.4435], ["Si", 0.8781, 0.2917, 0.4405], ["Si", 0.8058, 0.6043, 0.4414], ["Si", 0.0865, 0.6982, 0.4412], ["C", 0.2457, 0.2572, 0.412], ["C", 0.3521, 0.9442, 0.4101], ["C", 0.4473, 0.6466, 0.4083], ["C", 0.5485, 0.3511, 0.4084], ["C", 0.6529, 0.0513, 0.4068], ["C", 0.7502, 0.7588, 0.4089], ["C", 0.8448, 0.4497, 0.4057], ["C", 0.9477, 0.1489, 0.405], ["C", 0.0506, 0.8506, 0.405], ["C", 0.143, 0.5441, 0.4092], ["Si", 0.1, 0.2031, 0.371], ["Si", 0.2024, 0.8989, 0.3701], ["Si", 0.2972, 0.5949, 0.3716], ["Si", 0.3959, 0.3034, 0.3724], ["Si", 0.5014, 0.9967, 0.3716], ["Si", 0.5982, 0.7036, 0.3716], ["Si", 0.6965, 0.3997, 0.3696], ["Si", 0.7993, 0.0994, 0.369], ["Si", 0.8992, 0.8022, 0.3697], ["Si", 0.9976, 0.4974, 0.37], ["C", 0.15, 0.05, 0.3336], ["C", 0.45, 0.15, 0.3336], ["C", 0.35, 0.45, 0.3336], ["C", 0.65, 0.55, 0.3336], ["C", 0.55, 0.85, 0.3336], ["C", 0.85, 0.95, 0.3336], ["C", 0.75, 0.25, 0.3336], ["C", 0.05, 0.35, 0.3336], ["C", 0.95, 0.65, 0.3336], ["C", 0.25, 0.75, 0.3336], ["Si", 0.0, 0.0, 0.2965], ["Si", 0.3, 0.1, 0.2965], ["Si", 0.2, 0.4, 0.2965], ["Si", 0.5, 0.5, 0.2965], ["Si", 0.4, 0.8, 0.2965], ["Si", 0.7, 0.9, 0.2965], ["Si", 0.6, 0.2, 0.2965], ["Si", 0.9, 0.3, 0.2965], ["Si", 0.8, 0.6, 0.2965], ["Si", 0.1, 0.7, 0.2965], ["C", 0.25, 0.25, 0.2594], ["C", 0.35, 0.95, 0.2594], ["C", 0.45, 0.65, 0.2594], ["C", 0.55, 0.35, 0.2594], ["C", 0.65, 0.05, 0.2594], ["C", 0.75, 0.75, 0.2594], ["C", 0.85, 0.45, 0.2594], ["C", 0.95, 0.15, 0.2594], ["C", 0.05, 0.85, 0.2594], ["C", 0.15, 0.55, 0.2594], ["Si", 0.1, 0.2, 0.2224], ["Si", 0.2, 0.9, 0.2224], ["Si", 0.3, 0.6, 0.2224], ["Si", 0.4, 0.3, 0.2224], ["Si", 0.5, 1.0, 0.2224], ["Si", 0.6, 0.7, 0.2224], ["Si", 0.7, 0.4, 0.2224], ["Si", 0.8, 0.1, 0.2224], ["Si", 0.9, 0.8, 0.2224], ["Si", 1.0, 0.5, 0.2224], ["C", 0.15, 0.05, 0.1853], ["C", 0.45, 0.15, 0.1853], ["C", 0.35, 0.45, 0.1853], ["C", 0.65, 0.55, 0.1853], ["C", 0.55, 0.85, 0.1853], ["C", 0.85, 0.95, 0.1853], ["C", 0.75, 0.25, 0.1853], ["C", 0.05, 0.35, 0.1853], ["C", 0.95, 0.65, 0.1853], ["C", 0.25, 0.75, 0.1853], ["Si", 0.0, 0.0, 0.1482], ["Si", 0.3, 0.1, 0.1482], ["Si", 0.2, 0.4, 0.1482], ["Si", 0.5, 0.5, 0.1482], ["Si", 0.4, 0.8, 0.1482], ["Si", 0.7, 0.9, 0.1482], ["Si", 0.6, 0.2, 0.1482], ["Si", 0.9, 0.3, 0.1482], ["Si", 0.8, 0.6, 0.1482], ["Si", 0.1, 0.7, 0.1482], ["C", 0.25, 0.25, 0.1112], ["C", 0.35, 0.95, 0.1112], ["C", 0.45, 0.65, 0.1112], ["C", 0.55, 0.35, 0.1112], ["C", 0.65, 0.05, 0.1112], ["C", 0.75, 0.75, 0.1112], ["C", 0.85, 0.45, 0.1112], ["C", 0.95, 0.15, 0.1112], ["C", 0.05, 0.85, 0.1112], ["C", 0.15, 0.55, 0.1112], ["Si", 0.0984, 0.2015, 0.0751], ["Si", 0.2041, 0.9003, 0.0734], ["Si", 0.3006, 0.6032, 0.0748], ["Si", 0.3985, 0.2998, 0.0749], ["Si", 0.4947, 0.9988, 0.0726], ["Si", 0.5979, 0.7027, 0.0744], ["Si", 0.7048, 0.4011, 0.0734], ["Si", 0.8018, 0.1014, 0.0744], ["Si", 0.8981, 0.7985, 0.0743], ["Si", 0.9949, 0.4995, 0.0727], ["C", 0.1496, 0.0524, 0.0389], ["C", 0.4441, 0.1504, 0.0348], ["C", 0.3495, 0.452, 0.0397], ["C", 0.6508, 0.5536, 0.0389], ["C", 0.5432, 0.8499, 0.0343], ["C", 0.8493, 0.9501, 0.0389], ["C", 0.7575, 0.2511, 0.0347], ["C", 0.0482, 0.3493, 0.036], ["C", 0.9419, 0.6485, 0.0341], ["C", 0.2541, 0.75, 0.0345], ["Si", 0.0044, 0.9862, 0.0033], ["Si", 0.279, 0.131, 0.9996], ["Si", 0.1972, 0.4168, 0.0028], ["Si", 0.5041, 0.4891, 0.0056], ["Si", 0.408, 0.7717, 0.9923], ["Si", 0.696, 0.9147, 0.0023], ["Si", 0.6017, 0.2, 0.0022], ["Si", 0.9174, 0.2737, 0.9945], ["Si", 0.7778, 0.6273, 0.9964], ["Si", 0.0979, 0.6999, 0.0013], ["O", 0.9271, 0.8783, 0.6785], ["Ti", 0.1882, 0.832, 0.5875], ["O", 0.0797, 0.1981, 0.6661], ["O", 0.5538, 0.0858, 0.7798], ["O", 0.5434, 0.9232, 0.642], ["O", 0.6415, 0.8609, 0.7343], ["O", 0.8012, 0.405, 0.7581], ["O", 0.2389, 0.0471, 0.9542], ["O", 0.9238, 0.3527, 0.9462], ["Ti", 0.9581, 0.333, 0.8838], ["O", 0.5535, 0.094, 0.565], ["O", 0.4017, 0.1464, 0.6518], ["Ti", 0.5312, 0.7097, 0.7285], ["O", 0.4581, 0.3865, 0.8997], ["O", 0.774, 0.4016, 0.8702], ["Ti", 0.7422, 0.3217, 0.7075], ["O", 0.8439, 0.6232, 0.8122], ["O", 0.6478, 0.0575, 0.9745], ["O", 0.5775, 0.3501, 0.8136], ["Ti", 0.5145, 0.9174, 0.5375], ["O", 0.0658, 0.9678, 0.6031], ["Ti", 0.9969, 0.0274, 0.8336], ["O", 0.5688, 0.5931, 0.7725], ["O", 0.4333, 0.4847, 0.4904], ["O", 0.7488, 0.5377, 0.9517], ["O", 0.2208, 0.7463, 0.4693], ["Ti", 0.249, 0.1258, 0.6865], ["O", 0.1285, 0.9317, 0.8677], ["Ti", 0.323, 0.2877, 0.8777], ["O", 0.5808, 0.7738, 0.5693], ["Ta", 0.4709, 0.2569, 0.7732], ["O", 0.4618, 0.7679, 0.4935], ["O", 0.0777, 0.1371, 0.7922], ["O", 0.7881, 0.0676, 0.6246], ["O", 0.1496, 0.557, 0.9746], ["O", 0.7451, 0.7806, 0.9738], ["O", 0.3814, 0.8377, 0.9423], ["Ti", 0.0885, 0.5008, 0.5594], ["O", 0.4477, 0.1473, 0.4699], ["O", 0.1486, 0.3316, 0.8909], ["O", 0.4617, 0.6183, 0.9736], ["O", 0.3673, 0.1004, 0.8764], ["Ti", 0.2821, 0.9585, 0.9036], ["O", 0.5298, 0.6486, 0.669], ["Ti", 0.4965, 0.6018, 0.5383], ["O", 0.1549, 0.0507, 0.4692], ["O", 0.6574, 0.3006, 0.6375], ["O", 0.0115, 0.3294, 0.4698], ["O", 0.2736, 0.7902, 0.6424], ["Ti", 0.061, 0.4132, 0.6673], ["Ti", 0.887, 0.6948, 0.6697], ["Ti", 0.9539, 0.0365, 0.647], ["O", 0.8781, 0.3997, 0.6635], ["O", 0.2532, 0.2833, 0.9753], ["O", 0.7774, 0.1379, 0.7172], ["O", 0.0225, 0.4133, 0.8172], ["O", 0.6393, 0.9424, 0.4915], ["Ti", 0.1802, 0.7703, 0.7088], ["O", 0.8803, 0.9564, 0.4694], ["O", 0.0883, 0.4177, 0.7313], ["O", 0.8223, 0.6349, 0.7214], ["O", 0.1506, 0.4258, 0.6128], ["Ti", 0.947, 0.5648, 0.7671], ["O", 0.9107, 0.4387, 0.565], ["Ta", 0.5863, 0.1131, 0.6256], ["Ti", 0.6352, 0.469, 0.9063], ["O", 0.0748, 0.7055, 0.7557], ["Ti", 0.6847, 0.5168, 0.8147], ["O", 0.5551, 0.327, 0.7215], ["O", 0.1852, 0.4567, 0.5057], ["O", 0.3307, 0.9113, 0.5574], ["O", 0.0891, 0.687, 0.565], ["Ti", 0.4635, 0.7577, 0.6256], ["Ti", 0.7596, 0.4532, 0.6025], ["O", 0.2918, 0.2266, 0.737], ["O", 0.9564, 0.1193, 0.9745], ["Ti", 0.7173, 0.0071, 0.7594], ["O", 0.8461, 0.9635, 0.8019], ["O", 0.9465, 0.6499, 0.4692], ["O", 0.5577, 0.3486, 0.9771], ["O", 0.7845, 0.6275, 0.6229], ["O", 0.6681, 0.5606, 0.4695], ["O", 0.0501, 0.8443, 0.975], ["O", 0.6054, 0.5979, 0.8656], ["O", 0.3462, 0.74, 0.7325], ["O", 0.6205, 0.4859, 0.5641], ["O", 0.0639, 0.6221, 0.6705], ["O", 0.31, 0.3245, 0.8139], ["O", 0.3727, 0.6272, 0.5803], ["O", 0.7383, 0.2463, 0.4693], ["O", 0.9278, 0.1561, 0.8715], ["Ti", 0.1359, 0.3121, 0.7823], ["O", 0.1887, 0.9611, 0.706]]}, "structure_after_r2scan": {"lattice_angstrom": [[8.708, 4.354, 0.0], [-4.354, 8.708, 0.0], [0.0, 0.0, 29.37]], "sites_fractional": [["Si", 0.0163, 0.0047, 0.4407], ["Si", 0.3034, 0.0998, 0.4436], ["Si", 0.1641, 0.3927, 0.4507], ["Si", 0.5258, 0.5044, 0.4454], ["Si", 0.3795, 0.7795, 0.4484], ["Si", 0.7329, 0.9202, 0.4446], ["Si", 0.5969, 0.1965, 0.4432], ["Si", 0.8807, 0.2928, 0.4403], ["Si", 0.8106, 0.6053, 0.4412], ["Si", 0.0914, 0.6977, 0.4413], ["C", 0.2474, 0.2548, 0.4109], ["C", 0.355, 0.943, 0.4106], ["C", 0.4499, 0.6452, 0.409], ["C", 0.5504, 0.351, 0.4084], ["C", 0.6548, 0.052, 0.4061], ["C", 0.7529, 0.7582, 0.4085], ["C", 0.8462, 0.4504, 0.4056], ["C", 0.9494, 0.1491, 0.4051], ["C", 0.0532, 0.8501, 0.4054], ["C", 0.1457, 0.5433, 0.4089], ["Si", 0.1006, 0.2023, 0.3706], ["Si", 0.2043, 0.8986, 0.3705], ["Si", 0.299, 0.5953, 0.3717], ["Si", 0.3976, 0.3031, 0.3721], ["Si", 0.5026, 0.997, 0.3716], ["Si", 0.5997, 0.703, 0.3716], ["Si", 0.6978, 0.4002, 0.3696], ["Si", 0.801, 0.1001, 0.3688], ["Si", 0.9016, 0.8027, 0.3697], ["Si", 0.9988, 0.4977, 0.37], ["C", 0.15, 0.05, 0.3336], ["C", 0.45, 0.15, 0.3336], ["C", 0.35, 0.45, 0.3336], ["C", 0.65, 0.55, 0.3336], ["C", 0.55, 0.85, 0.3336], ["C", 0.85, 0.95, 0.3336], ["C", 0.75, 0.25, 0.3336], ["C", 0.05, 0.35, 0.3336], ["C", 0.95, 0.65, 0.3336], ["C", 0.25, 0.75, 0.3336], ["Si", 0.0, 0.0, 0.2965], ["Si", 0.3, 0.1, 0.2965], ["Si", 0.2, 0.4, 0.2965], ["Si", 0.5, 0.5, 0.2965], ["Si", 0.4, 0.8, 0.2965], ["Si", 0.7, 0.9, 0.2965], ["Si", 0.6, 0.2, 0.2965], ["Si", 0.9, 0.3, 0.2965], ["Si", 0.8, 0.6, 0.2965], ["Si", 0.1, 0.7, 0.2965], ["C", 0.25, 0.25, 0.2594], ["C", 0.35, 0.95, 0.2594], ["C", 0.45, 0.65, 0.2594], ["C", 0.55, 0.35, 0.2594], ["C", 0.65, 0.05, 0.2594], ["C", 0.75, 0.75, 0.2594], ["C", 0.85, 0.45, 0.2594], ["C", 0.95, 0.15, 0.2594], ["C", 0.05, 0.85, 0.2594], ["C", 0.15, 0.55, 0.2594], ["Si", 0.1, 0.2, 0.2224], ["Si", 0.2, 0.9, 0.2224], ["Si", 0.3, 0.6, 0.2224], ["Si", 0.4, 0.3, 0.2224], ["Si", 0.5, 1.0, 0.2224], ["Si", 0.6, 0.7, 0.2224], ["Si", 0.7, 0.4, 0.2224], ["Si", 0.8, 0.1, 0.2224], ["Si", 0.9, 0.8, 0.2224], ["Si", 1.0, 0.5, 0.2224], ["C", 0.15, 0.05, 0.1853], ["C", 0.45, 0.15, 0.1853], ["C", 0.35, 0.45, 0.1853], ["C", 0.65, 0.55, 0.1853], ["C", 0.55, 0.85, 0.1853], ["C", 0.85, 0.95, 0.1853], ["C", 0.75, 0.25, 0.1853], ["C", 0.05, 0.35, 0.1853], ["C", 0.95, 0.65, 0.1853], ["C", 0.25, 0.75, 0.1853], ["Si", 0.0, 0.0, 0.1482], ["Si", 0.3, 0.1, 0.1482], ["Si", 0.2, 0.4, 0.1482], ["Si", 0.5, 0.5, 0.1482], ["Si", 0.4, 0.8, 0.1482], ["Si", 0.7, 0.9, 0.1482], ["Si", 0.6, 0.2, 0.1482], ["Si", 0.9, 0.3, 0.1482], ["Si", 0.8, 0.6, 0.1482], ["Si", 0.1, 0.7, 0.1482], ["C", 0.25, 0.25, 0.1112], ["C", 0.35, 0.95, 0.1112], ["C", 0.45, 0.65, 0.1112], ["C", 0.55, 0.35, 0.1112], ["C", 0.65, 0.05, 0.1112], ["C", 0.75, 0.75, 0.1112], ["C", 0.85, 0.45, 0.1112], ["C", 0.95, 0.15, 0.1112], ["C", 0.05, 0.85, 0.1112], ["C", 0.15, 0.55, 0.1112], ["Si", 0.0989, 0.2008, 0.0753], ["Si", 0.2042, 0.9001, 0.0736], ["Si", 0.3013, 0.6027, 0.0746], ["Si", 0.3984, 0.2994, 0.0748], ["Si", 0.4955, 0.9981, 0.0732], ["Si", 0.5989, 0.7012, 0.0745], ["Si", 0.705, 0.4007, 0.0733], ["Si", 0.8024, 0.1009, 0.0743], ["Si", 0.8982, 0.7982, 0.0745], ["Si", 0.9955, 0.4992, 0.0732], ["C", 0.1493, 0.0514, 0.0392], ["C", 0.444, 0.1483, 0.0355], ["C", 0.3501, 0.4515, 0.0398], ["C", 0.6518, 0.5522, 0.0384], ["C", 0.5455, 0.849, 0.0357], ["C", 0.8493, 0.9489, 0.0391], ["C", 0.7584, 0.251, 0.0346], ["C", 0.0489, 0.349, 0.037], ["C", 0.9432, 0.6483, 0.0349], ["C", 0.2553, 0.751, 0.0347], ["Si", 0.004, 0.9851, 0.0038], ["Si", 0.2796, 0.1283, 0.0003], ["Si", 0.1977, 0.4155, 0.0038], ["Si", 0.504, 0.488, 0.0051], ["Si", 0.4131, 0.7732, 0.9944], ["Si", 0.6963, 0.9124, 0.003], ["Si", 0.6013, 0.198, 0.003], ["Si", 0.9209, 0.2729, 0.9958], ["Si", 0.7814, 0.6262, 0.9975], ["Si", 0.0992, 0.6996, 0.002], ["O", 0.9896, 0.864, 0.6806], ["Ti", 0.2372, 0.7917, 0.5876], ["O", 0.1362, 0.1673, 0.6648], ["O", 0.6014, 0.0752, 0.7829], ["O", 0.5976, 0.9045, 0.6449], ["O", 0.7026, 0.8475, 0.7361], ["O", 0.8552, 0.3917, 0.7581], ["O", 0.2414, 0.0445, 0.9543], ["O", 0.9457, 0.3506, 0.9471], ["Ti", 0.0019, 0.3364, 0.8877], ["O", 0.5954, 0.0792, 0.5681], ["O", 0.4614, 0.1284, 0.6558], ["Ti", 0.5957, 0.6955, 0.7254], ["O", 0.4987, 0.4098, 0.898], ["O", 0.8311, 0.4075, 0.8673], ["Ti", 0.794, 0.3072, 0.7073], ["O", 0.9024, 0.6171, 0.8074], ["O", 0.6477, 0.0552, 0.9757], ["O", 0.6315, 0.3425, 0.8164], ["Ti", 0.5378, 0.9108, 0.5379], ["O", 0.11, 0.9258, 0.6021], ["Ti", 0.0441, 0.0285, 0.8345], ["O", 0.6275, 0.5717, 0.7671], ["O", 0.4523, 0.4793, 0.4935], ["O", 0.7657, 0.5342, 0.9521], ["O", 0.2264, 0.7434, 0.4699], ["Ti", 0.306, 0.1094, 0.6888], ["O", 0.1762, 0.9301, 0.8661], ["Ti", 0.3629, 0.3059, 0.8788], ["O", 0.6172, 0.7677, 0.5674], ["Ta", 0.5251, 0.2492, 0.7755], ["O", 0.4708, 0.7639, 0.4945], ["O", 0.1253, 0.1298, 0.7912], ["O", 0.8411, 0.0484, 0.6251], ["O", 0.15, 0.5563, 0.9759], ["O", 0.7435, 0.7774, 0.9745], ["O", 0.4047, 0.8478, 0.9448], ["Ti", 0.117, 0.4716, 0.5559], ["O", 0.45, 0.1485, 0.4695], ["O", 0.1906, 0.3611, 0.8916], ["O", 0.4603, 0.6202, 0.9747], ["O", 0.4037, 0.1212, 0.8847], ["Ti", 0.316, 0.9691, 0.9058], ["O", 0.5886, 0.6286, 0.6666], ["Ti", 0.5286, 0.5946, 0.5373], ["O", 0.1571, 0.0516, 0.4691], ["O", 0.7053, 0.2859, 0.6384], ["O", 0.014, 0.3341, 0.4692], ["O", 0.3273, 0.7759, 0.6448], ["Ti", 0.1109, 0.3974, 0.6632], ["Ti", 0.949, 0.6806, 0.6672], ["Ti", 0.0116, 0.0137, 0.6448], ["O", 0.9281, 0.3804, 0.6623], ["O", 0.2516, 0.2803, 0.9767], ["O", 0.8249, 0.125, 0.7182], ["O", 0.0828, 0.4132, 0.8114], ["O", 0.6418, 0.9438, 0.4889], ["Ti", 0.2485, 0.7588, 0.7083], ["O", 0.8822, 0.9563, 0.4689], ["O", 0.1426, 0.3966, 0.7268], ["O", 0.8814, 0.6168, 0.7174], ["O", 0.1903, 0.3933, 0.607], ["Ti", 0.01, 0.5491, 0.7643], ["O", 0.9379, 0.414, 0.5637], ["Ta", 0.6422, 0.0954, 0.6273], ["Ti", 0.6795, 0.4774, 0.8999], ["O", 0.1381, 0.6844, 0.7525], ["Ti", 0.749, 0.507, 0.8096], ["O", 0.6088, 0.3164, 0.7234], ["O", 0.21, 0.434, 0.5022], ["O", 0.3597, 0.9044, 0.5601], ["O", 0.1256, 0.6546, 0.5647], ["Ti", 0.5167, 0.7451, 0.626], ["Ti", 0.7963, 0.4426, 0.6026], ["O", 0.3482, 0.2151, 0.7382], ["O", 0.9556, 0.1185, 0.9754], ["Ti", 0.765, 0.9989, 0.7618], ["O", 0.8901, 0.9633, 0.8056], ["O", 0.9511, 0.6495, 0.4692], ["O", 0.5541, 0.3445, 0.9787], ["O", 0.84, 0.6155, 0.6217], ["O", 0.6738, 0.5624, 0.47], ["O", 0.0499, 0.8431, 0.976], ["O", 0.6641, 0.6039, 0.8586], ["O", 0.4123, 0.7254, 0.7328], ["O", 0.6514, 0.4839, 0.5669], ["O", 0.1221, 0.5993, 0.6663], ["O", 0.3607, 0.3188, 0.8142], ["O", 0.4042, 0.63, 0.5802], ["O", 0.7412, 0.2464, 0.4689], ["O", 0.9856, 0.1584, 0.8738], ["Ti", 0.191, 0.3007, 0.7796], ["O", 0.2554, 0.9463, 0.712]]}, "definitions": "The barrier for holes is the channel's valence edge less the insulator's, and that for electrons is the insulator's conduction edge less the channel's. By our own rule, the glass's valence edge passes over one filled level for every 20 anions, which in oxides usually puts it 0.2 to 0.7 eV under the highest, and with nitrogen can put it further. Its conduction edge passes over up to as many empty levels that are spread over fewer than ten atoms.", "run_times": ["r²SCAN and HSE06 on the channel's crystal in our DFT code (8 atoms): 9 s on 16 vCPUs (AMD EPYC).", "melt, quench and vibrations of the glass with PET-MAD, 6 runs (107 atoms): 2,342 to 2,543 s each on 4 vCPUs (AMD EPYC).", "r²SCAN relaxation of the glass in our DFT code, 6 runs (107 atoms): 296 to 766 s each on 16 vCPUs (AMD EPYC).", "levels of the glass in our DFT code, once with HSE06 and twice with dielectric-dependent PBE0, 6 runs (107 atoms): 340 to 568 s each on 16 vCPUs (AMD EPYC, Intel Xeon).", "melt and quench of the insulator on the channel with PET-MAD, 10 runs (223 atoms): 997 to 1,566 s each on 16 vCPUs (AMD EPYC).", "r²SCAN relaxation of the stack in our DFT code, 10 runs (223 atoms): 103 to 245 s each on 16 vCPUs (AMD EPYC, Intel Xeon)."]}